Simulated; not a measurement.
{"step": "HF* → F* + H*", "covered_by": "O*, 12 in the cell, or 11.9 a nm²", "face": "Rh(111)", "about": "Part of a network of reactions for the thermal atomic layer deposition of Rh on itself. The slab was cut from the crystal at rev-vdW-DF2's lattice (a = 3.811 Å), and is 6.6 Å thick, with its lowest 50% of atoms held. In rev-vdW-DF2's tests of this slab with Cl, CO and an adatom, a finer k-mesh than the energies' moved an energy of adsorption by up to 0.01 eV (0.6%), a wider cell (where the site was the same) by 0.04 eV (2.1%), and more held layers by 0.06 eV (3.0%), where the percentages are of those energies' mean size. The clean slab has no moment in rev-vdW-DF2, but r²SCAN+rVV10 has a magnetic state that is 3 meV an atom lower, which isn't used.", "method": "Plane-wave PAW DFT in our DFT code. rev-vdW-DF2 made the structures and vibrations, from starts that learned potentials proposed, and r²SCAN+rVV10, optB88-vdW and RPBE are single points on those structures. optB88-vdW is close kin to rev-vdW-DF2, so their agreement shows little. RPBE has no dispersion, so it binds large fragments too weakly, to the slab and to each other. A star marks what is adsorbed. Energies are electronic, with no zero-point energy unless they say so. PET-MAD ran with D3 dispersion. The slab is Rh64, with its lowest 32 atoms held, in a cell of 1.01 nm² by 22.5 Å, with a dipole correction. Its k-mesh is 2×2 shifted for structures and 3×3 shifted for energies, which are extrapolated from a Gaussian smearing of 0.2 eV. Each energy had a search for lower electronic states. rev-vdW-DF2's also tested for a magnet, and the other methods have spin only where it found one. In a bond or a structure the slab's atoms are marked (s) and the layer's (l), and z is from the slab's highest atom under the layer alone. Atoms count as bonded within 1.22 times the sum of their covalent radii plus 0.1 Å, and hollows of different stacking aren't told apart. Wavenumbers are with the slab held still, so by the reduced mass the stretch of a bond to one of its atoms is too low, by up to about half where that atom is much the lighter. The layer is held still too, so the stretch of a heavy atom's bond to one of its light atoms can be several times too low. The layer's copies are spectators, and whatever the equation names is added to them. Every structure has that same count, which stay whole on the slab but are arranged anew, and its energy is taken against the layer alone, as its own search arranged it, which needn't be the lowest way. What is added can squeeze the spectators into the rest of a small cell, which can cost more than on a wide face at this coverage. Only a metal atom that is added, bare or in a complex, may bond to spectators, and not if one of its ligands is their like. Any other bond to one counts as another species, and so as another step. Whether such a layer would form, or last at a process's temperature, isn't tested here. Each reactant and product is at its lowest found, in a cell of its own with the whole layer.", "the_layer_alone_in_rev-vdW-DF2": {"copies_by_their_bonds": {"O to 3 Rh": 12}}, "search": "The learned potential PET-MAD began 18 scans and 40 guesses with the bonds half made, tried tops in 64 further arrangements of the spectators, and refined the lowest. DFT tried 3 of its lowest paths, and a lower one may exist. Moves between sites, of the spectators too, are taken to be faster than the step.", "known_errors": ["Against 15 barriers of small molecules on Ru, Rh, Ir and NiAl, derived from measurements (three are those of functionals that match molecular beams, one of them RPBE), the mean absolute error was 0.41 eV (46% of the mean size) in rev-vdW-DF2, 0.50 (55%) in r²SCAN+rVV10, 0.35 (39%) in optB88-vdW and 0.16 (18%) in RPBE. On average rev-vdW-DF2 put the 7 from the gas 0.56 eV (77%) too low, the 5 splittings on the surface 0.29 eV (31%) too low and the 3 recombinations 0.28 eV (22%) too high. In rev-vdW-DF2, 29 differences between them of over 0.2 eV (0.87 on average) were 58% off, and 86% had the right sign. So rev-vdW-DF2 missed our pass mark (0.2 eV and 25%, with differences under 50% off and 85% right in sign). RPBE met it. Trends between faces are barely tested. No measured case had a halogen, a precursor or a large ligand, or was on Mo or a silicide.", "That check is of clean faces. Among spectators only two values were checked, water's binding among O on Ru and CO's barrier to burning among O on Rh (with 0.44 of a layer, against the measured 0.5), and the mean absolute error was 0.18 eV (20% of the mean size) in rev-vdW-DF2, 0.33 (37%) in r²SCAN+rVV10, 0.18 (21%) in optB88-vdW and 0.27 (30%) in RPBE. These are too few for a pass.", "A lower arrangement may exist. A fragment that is no step's reactant has seldom had such a start.", "Of 161 random states and tops on covered faces, a search twice as long from another seed found one lower by over 0.1 eV for 29 (18%), by 1.12 eV at most, and only a higher one for 25. It found one for 1 of the 2 that had none.", "In 14 random cases with no spin in the narrower cells, VASP's r²SCAN+rVV10 gave the saddles' heights over their two ends within 0.008 eV of this program's on average (1.0% of their mean size), and 0.04 eV at worst."], "outcome": "The top is a saddle that was converged on DFT's forces, with a negative curvature along its mode. DFT relaxations from its two sides gave the structures before and after it. Those could stop at 0.05 eV/Å, so either may be a shelf and no true minimum.", "top_above_the_reactants_eV": {"covered": {"rev-vdW-DF2": 1.11, "r²SCAN+rVV10": 1.04, "optB88-vdW": 1.16, "RPBE": 1.35, "range": "0.31 eV, 27% of their mean size (0.12 eV without RPBE)"}, "clean": {"rev-vdW-DF2": 0.57, "r²SCAN+rVV10": 0.51, "optB88-vdW": 0.59, "RPBE": 0.82}}, "top_above_the_free_molecule_eV": {"covered": {"rev-vdW-DF2": 0.93, "r²SCAN+rVV10": 0.76, "optB88-vdW": 0.92, "RPBE": 1.34, "range": "0.58 eV, 59% of their mean size (0.17 eV without RPBE)", "signs": "agree"}, "clean": {"rev-vdW-DF2": 0.38, "r²SCAN+rVV10": 0.26, "optB88-vdW": 0.38, "RPBE": 0.77}}, "top_above_the_products_eV": {"covered": {"rev-vdW-DF2": 0.39, "r²SCAN+rVV10": 0.46, "optB88-vdW": 0.43, "RPBE": 0.51, "range": "0.12 eV, 27% of their mean size (0.07 eV without RPBE)"}, "clean": {"rev-vdW-DF2": 0.78, "r²SCAN+rVV10": 0.97, "optB88-vdW": 0.79, "RPBE": 0.68}}, "reaction_energy_eV": {"covered": {"rev-vdW-DF2": 0.72, "r²SCAN+rVV10": 0.58, "optB88-vdW": 0.73, "RPBE": 0.85, "range": "0.27 eV, 38% of their mean size (0.15 eV without RPBE)", "signs": "agree"}, "clean": {"rev-vdW-DF2": -0.21, "r²SCAN+rVV10": -0.47, "optB88-vdW": -0.2, "RPBE": 0.13}}, "rise_of_the_top_from_the_clean_face_eV": {"rev-vdW-DF2": 0.55, "r²SCAN+rVV10": 0.5, "optB88-vdW": 0.54, "RPBE": 0.58, "range": "0.08 eV, 15% of their mean size (0.05 eV without RPBE)", "signs": "agree"}, "rates": {"about": "By transition-state theory, at kT/h over the highest in free energy of the top and the two sides, with no tunnelling, diffusion or count of equivalent paths. Where two fragments meet, a constant is per site, and is to be multiplied by both coverages. The adsorbate's atoms vibrate harmonically on a rigid slab, with imaginary modes and those under 50 cm⁻¹ raised to that, which understates the entropy of what is loosely bound. They leave out the layer's own vibrations and the entropy of its arrangements.", "°C": [200, 300, 400], "forward": {"rev-vdW-DF2_zero_point_change_to_the_top_eV": -0.15, "rev-vdW-DF2_prefactor_over_the_top_at_300_°C_per_s": "3.4e+11", "log10_rate_constant_per_s": {"rev-vdW-DF2": [1.3, 3.1, 4.3], "r²SCAN+rVV10": [2.0, 3.7, 4.8], "optB88-vdW": [0.8, 2.6, 4.0], "RPBE": [-1.3, 0.9, 2.5], "range": [3.3, 2.8, 2.3], "range_without_RPBE": [1.2, 1.1, 0.8]}}, "backward": {"rev-vdW-DF2_zero_point_change_to_the_top_eV": -0.07, "rev-vdW-DF2_prefactor_over_the_top_at_300_°C_per_s": "7.3e+12", "log10_rate_constant_per_s": {"rev-vdW-DF2": [9.4, 10.1, 10.5], "r²SCAN+rVV10": [8.6, 9.4, 10.0], "optB88-vdW": [9.0, 9.7, 10.2], "RPBE": [8.1, 9.0, 9.6], "range": [1.3, 1.1, 0.9], "range_without_RPBE": [0.8, 0.7, 0.5]}}, "from_the_gas": {"about": "Of an ideal gas that is trapped at every collision, and then either leaves or takes this step, on 15 sites a nm². It assumes a free way to where the path begins, which may be a ready hole in the layer, so the real chance may be orders of magnitude lower.", "collisions_per_site_and_s_at_10_Pa": [18000.0, 16000.0, 15000.0], "log10_chance_per_collision_if_the_way_in_is_free": {"rev-vdW-DF2": [-11.5, -9.9, -8.7], "r²SCAN+rVV10": [-9.7, -8.4, -7.5], "optB88-vdW": [-11.4, -9.8, -8.7], "RPBE": [-15.9, -13.5, -11.8], "range": [6.2, 5.1, 4.3], "range_without_RPBE": [1.8, 1.5, 1.2]}}}, "in_rev-vdW-DF2": {"apart": {"HF*": "it lies clear of the slab", "F*": "F to 1 Rh", "H*": "H to 3 Rh"}, "along_the_path": {"before": {"eV_against_the_top_on_the_structures_mesh": -1.11, "parting_F1–H2_Å": 0.96, "bonded": "no bond to the slab"}, "top": {"eV_against_the_top_on_the_structures_mesh": 0.0, "parting_F1–H2_Å": 1.5, "bonded": "F to 1 Rh; H to 1 Rh"}, "after": {"eV_against_the_top_on_the_structures_mesh": -0.18, "parting_F1–H2_Å": 2.13, "bonded": "F to 1 Rh; H to 3 Rh"}}, "at_the_top": {"bonds_to_the_slab_Å": {"F1–Rh(s)": [2.04], "H2–Rh(s)": [1.74]}, "bader_charge_e": -0.37, "bader_charges_e": {"F1": -0.55, "H2": 0.18}, "work_function_eV": {"the_layer_alone": 6.73, "with_it": 6.92}, "wavenumbers_cm-1": "607i 142 237 421 661 1044", "to_the_nearest_spectators_Å": ["H2–O(l) 2.39", "H2–O(l) 2.58", "H2–O(l) 2.88"], "structure_Å": "F1 0.00 0.00 1.83; H2 -1.24 -0.46 1.12; Rh(s) 0.22 0.07 -0.21; Rh(s) -2.43 0.07 -0.03; O(l) -2.36 1.65 1.15; O(l) -3.80 -0.71 1.17; O(l) -2.49 -3.05 1.11"}}, "run_times": ["a search for a fragment's layers with the learned potential PET-MAD (84 atoms): 712 s on 16 vCPUs (AMD EPYC).", "anneals by molecular dynamics, and relaxations with a learned potential, and not DFT (76 atoms): 110 s on one shared H100.", "relaxations with a learned potential, and not DFT (76 atoms): 1 s on one shared H100.", "rev-vdW-DF2 relaxation of a slab in our DFT code, 4 runs (76 atoms): 27 to 43 s each on 16 vCPUs (AMD EPYC).", "rev-vdW-DF2 single point on a slab in our DFT code, with a search for lower electronic states, 3 runs (76 to 78 atoms): 16 to 376 s each on 16 vCPUs (AMD EPYC).", "a search for a fragment's poses with the learned potential PET-MAD (66 atoms): 95 s on 16 vCPUs (AMD EPYC).", "a search for a step's saddles with the learned potential PET-MAD, 2 runs (66 to 78 atoms): 404 to 636 s each on 16 vCPUs (AMD EPYC).", "a search for a fragment's poses among spectators with the learned potential PET-MAD (78 atoms): 236 s on 16 vCPUs (AMD EPYC).", "rev-vdW-DF2 search for a saddle and its ends in our DFT code, with the learned potential PET-MAD choosing the steps (78 atoms): 584 s on 16 vCPUs (AMD EPYC).", "r²SCAN+rVV10 single point on a slab in our DFT code, with a search for lower electronic states, 2 runs (76 to 78 atoms): 114 to 410 s each on 16 vCPUs (AMD EPYC).", "optB88-vdW single point on a slab in our DFT code, with a search for lower electronic states, 2 runs (76 to 78 atoms): 37 to 68 s each on 16 vCPUs (AMD EPYC).", "RPBE single point on a slab in our DFT code, with a search for lower electronic states, 2 runs (76 to 78 atoms): 30 to 41 s each on 16 vCPUs (AMD EPYC).", "rev-vdW-DF2 force constants of an adsorbate by finite differences in our DFT code (78 atoms): 457 s on 16 vCPUs (Intel Xeon)."]}